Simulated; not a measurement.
{"formula": "RbLiTcCl6", "space_group": "P-31c", "property": "effective masses", "method": {"name": "r²SCAN+rVV10 without spin–orbit coupling or phonons, as the bare bands' conductivity masses, averaged over each edge's carriers at 300 K", "program": "The DFT code and BoltzTraP2 26.3.1"}, "notes": ["A carrier's mass is the harmonic mean over directions.", "The distance to the next band is the least at one k-point, among the states within 0.1 eV of the edge.", "The masses are averaged over magnetic domains.", "The moments are held in their order, which a real crystal may have lost at 300 K. Another order, even of nearly the same energy, can halve or double a heavy mass.", "The remaining notes are on the crystal's structure and ground state.", "Without a U, the gap in r²SCAN+rVV10 of a compound with moments on an open d shell can be several times too narrow.", "r²SCAN+rVV10 can choose the wrong magnetic order, or give one to a crystal that really has none."], "caution": "Some of these results are doubtful; see the notes after them.", "structure": {"cell": {"a": 6.338, "c": 14.512}, "sites": [["Rb", "2b", 0, 0, 0], ["Li", "2c", "1/3", "2/3", 0.25], ["Tc", "2d", "2/3", "1/3", 0.25], ["Cl", "12i", 0.0195, 0.3733, 0.6558]], "relaxed_in": "r²SCAN+rVV10", "starting_structure": "a calculated one from the Alexandria database"}, "values": {"electron_mass_mₑ": 14, "electron_masses_by_direction_mₑ": {"in the ab plane": 11, "along c": 46}, "electron_density_of_states_mass_mₑ": 13, "effective_density_of_conduction_states_at_300_K_per_cm3": 1.2e+21, "distance_to_the_next_conduction_band_of_its_spin_eV": 0.0, "hole_mass_mₑ": 9.1, "hole_masses_by_direction_mₑ": {"in the ab plane": 7.7, "along c": 14}, "hole_density_of_states_mass_mₑ": 6.8, "effective_density_of_valence_states_at_300_K_per_cm3": 4.4e+20, "distance_to_the_next_valence_band_of_its_spin_eV": 0.0}, "ground_state": {"method": "r²SCAN+rVV10", "program": "dft", "energy_above_hull_meV_per_atom": 57, "magnetic_order": "antiferromagnetic"}, "notes_on_the_results": {"notes": ["The magnetic cell is twice as large as the crystal's primitive cell. That folds the bands, so the next band can be the same one, brought from another wavevector."], "on_the_method": {"known_error": "We have no test on magnets or on bands as narrow as its electrons' and holes', whose masses depend strongly on the functional, and whose real carriers often hop as small polarons."}}, "run_times": {"this_property": ["r²SCAN+rVV10 single point with band energies, 7 runs (36 atoms, 54 k-points, spin-polarised): from 32 s (bands at 19 k-points) to 5.3 min (bands at 160 k-points) on 16 vCPUs, summing to 17 min.", "BoltzTraP2, band interpolation and Boltzmann transport (36 atoms, 24 bands, 165 irreducible k-points): 4 s on 4 vCPUs (AMD EPYC).", "Together these used 4.5 vCPU-hours."]}}